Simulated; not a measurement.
{"formula": "Ba2YMnS5", "space_group": "Cmc2_1", "property": "piezoelectric response", "method": {"name": "r²SCAN+U+rVV10 (U = 1.7 eV on Mn), from the Berry phases and stresses of strained cells, the Born charges and the vibrations at Γ, at 0 K, with those charges from Berry phases, and with the electronic permittivity in PBEsol+U (U = 3.9 eV on Mn), in its magnetic order and averaged over that order's domains", "program": "dft", "known_error": "In our tests of r²SCAN on three crystals like wurtzite, d₃₃ was 2 to 20% from the measured one, and a soft crystal's coefficients, or those whose electrons' and atoms' parts largely cancel, can be much further off; none of those tests was on a magnet or was in r²SCAN+U+rVV10."}, "notes": ["The coefficients are the independent ones of one structural domain, in Voigt's notation, with x along a and y in the plane of a and b. e is for a held strain, and d for a free crystal. Both change sign in the inverted crystal.", "The remaining notes are on the crystal's structure and ground state.", "r²SCAN+rVV10 can choose the wrong magnetic order, or give one to a crystal that really has none."], "caution": "Some of these results are doubtful; see the notes after them.", "structure": {"cell": {"a": 4.165, "b": 17.641, "c": 12.661}, "sites": [["Ba", "4a", 0, 0.1226, 0], ["Ba", "4a", 0, 0.1282, 0.3543], ["Y", "4a", 0, 0.1974, 0.6644], ["Mn", "4a", 0, 0.4459, 0.2566], ["S", "4a", 0, 0.0326, 0.6814], ["S", "4a", 0, 0.3078, 0.0262], ["S", "4a", 0, 0.3172, 0.3136], ["S", "4a", 0, 0.3448, 0.6761], ["S", "4a", 0, 0.5005, 0.4137]], "relaxed_in": "r²SCAN+rVV10", "starting_structure": "a calculated one from the Alexandria database"}, "values": {"largest_longitudinal_e_C_per_m2": null, "largest_longitudinal_d_pC_per_N": null, "largest_shear_d_pC_per_N": null, "size_of_hydrostatic_d_pC_per_N": null, "largest_longitudinal_g_mV_m_per_N": null, "largest_thickness_coupling_k2_percent": null, "largest_shear_thickness_coupling_k2_percent": null, "largest_clamped_film_e31f_C_per_m2": null, "largest_harvesting_figure_GPa": null, "e_C_per_m2": null, "d_pC_per_N": null}, "ground_state": {"method": "r²SCAN+rVV10", "program": "dft", "energy_above_hull_meV_per_atom": 57, "magnetic_order": "antiferromagnetic"}, "notes_on_the_results": {"notes": ["In r²SCAN+rVV10 the gap is under 0.3 eV, so the crystal was relaxed again in r²SCAN+U+rVV10, with a U of 1.7 eV on Mn. These results are for that crystal, and the structure that is given is the one from which it began. The new cell is 0.1% larger, and its gap on the k-mesh is 0.36 eV.", "The numbers that follow are only as calculated, and are too unsure to count as results. In PBEsol+U the least direct gap is only 0.24 eV, under our limit of 0.3 eV, below which the response to a field may not be converged.", "Perturbation theory here doesn't take r²SCAN with spin, so the electronic permittivity, on which k² and g rest in part, is PBEsol+U's. HSE06 gave no electronic permittivity. The response to a field didn't converge with the k-points of our usual mesh, and no finer one was run. So PBEsol stood in for HSE06, with a U of 3.9 eV on Mn. In our tests PBEsol+U's value was 8 to 34% above HSE06's in seven magnets, and 81% in one with a narrow gap, so it doesn't compare well with another crystal's in HSE06.", "Piezoelectric stress coefficients, with x along a and y in the plane of a and b: e₁₅ = 0.04, e₂₄ = 0.04, e₃₁ = −0.09, e₃₂ = −0.15 and e₃₃ = 0.07 C/m². Strain coefficients, for a free crystal, as calculated but too unsure to count: d₁₅ = 1.2, d₂₄ = 2.5, d₃₁ = −0.7, d₃₂ = −4.8 and d₃₃ = 4.3 pC/N.", "Elastic constants, with the atoms free and no field: C₁₁ = 99.1, C₁₂ = 37.7, C₁₃ = 37.9, C₂₂ = 58.2, C₂₃ = 36.6, C₃₃ = 62.5, C₄₄ = 16.5, C₅₅ = 34.4 and C₆₆ = 30.0 GPa.", "The longitudinal e is largest in size along c, at +0.07 C/m². Of that, +0.05 comes from the electrons with the atoms held, and +0.02 from the atoms' shifts.", "A plate's most nearly longitudinal thickness vibration has a coupling k² of under 0.1%, however the plate is cut. A shear thickness vibration's k² is up to 0.2%, with the normal along (x, y, z) = (0.00, 0.69, 0.73). Its motion is along (x, y, z) = (0.00, 0.74, −0.67), with an e of 0.08 C/m² in size and a stiffness at zero field of 11.9 GPa. The static permittivity along that normal is 25.4.", "In a film that its substrate holds in the plane, the transverse coefficient e₃₁,f, which is the charge on its faces for a stretch in the plane, is up to 0.19 C/m² in size, with the film's normal along c. With that normal, e₃₁,f is −0.19 C/m² for a stretch along (x, y, z) = (0.00, 1.00, 0.00), against −0.13 for one across that. Of the −0.19, −0.24 comes from the electrons with the atoms held, and +0.05 from the atoms' shifts, to which the vibration at 248 cm⁻¹ (81% S and 17% Y, by kinetic energy) gives +0.24. The harvesting figure e₃₁,f²/ε is up to 0.15 GPa, with the normal along c, where the film's relative permittivity is 26.8.", "In size, the largest longitudinal d is 4.3 pC/N, along c. The largest voltage coefficient g of a plate with electrodes on its faces, which is d over the free crystal's permittivity, both along its normal, is 18.2 mV m/N, along c. The largest shear coefficient of any cut is 6.6 pC/N in size, with the field along (x, y, z) = (0.00, 0.63, 0.78), and the shear in a plane that contains the field. The hydrostatic coefficient, which is the polarisation that an equal pressure on all sides gives, is 1.2 pC/N in size. For a field along the polar axis, in whichever sense gives the larger result, the least of the three principal strain coefficients is −4.3 pC/N.", "For comparison, the crystal was relaxed again and calculated wholly in PBEsol, with a U of 3.9 eV on Mn, without dispersion forces. Against the new cell's, its volume there is 3.1% smaller. Its gap on the k-mesh is then 0.31 eV. That gives a largest longitudinal e of 0.48 C/m² and d of 37.3 pC/N, though a small error in the forces would change that d by more than a quarter. That relaxation, and any run in PBEsol with phonons or Berry phases, count in this record's times, but not in its values.", "The remaining notes are on the crystal's structure and ground state.", "Against the structure on which the magnetic orders were first compared, the lowest one's relaxation shifts atoms by up to 0.10 Å.", "Calculated moments can open a gap as narrow as this crystal's in one that is really a metal, as r²SCAN's do in TaSe₂, though a real gap may also be wider."]}, "run_times": {"this_property": ["r²SCAN+U+rVV10 single point, 4 runs (36 atoms, spin-polarised): from 16 s (12 k-points) to 69 s (64 k-points) on 16 vCPUs (AMD EPYC), summing to 2.6 min.", "r²SCAN+U+rVV10 search for the lowest filling of the orbitals (36 atoms, 4 k-points, spin-polarised, light settings): 1.9 min on 4 vCPUs (Intel Xeon).", "r²SCAN+U+rVV10 relaxation (36 atoms, 24 k-points, spin-polarised, 7 steps): 1.8 min on 16 vCPUs (AMD EPYC).", "r²SCAN+U+rVV10 single point with band energies, 3 runs (36 atoms, 48 k-points, spin-polarised): from 62 s (bands at 30 k-points) to 2.1 min (bands at 80 k-points) on 16 vCPUs, summing to 4.8 min.", "r²SCAN+U+rVV10 finite-difference Γ-point phonons with their ground state (36 atoms, 48 k-points, spin-polarised): 57 min on 16 vCPUs (Intel Xeon).", "r²SCAN+U+rVV10 single point with Berry-phase polarisation, 64 runs (36 atoms, spin-polarised): from 60 s to 6.7 min (both of those: 120 k-points) on 16 vCPUs, summing to 2.5 h.", "HSE06 single point (36 atoms, 8 k-points, spin-polarised): 41 min on 16 vCPUs (AMD EPYC).", "HSE06 DFPT permittivity and Born charges with their ground state (36 atoms, 8 k-points, spin-polarised): 12 h on 32 vCPUs (Intel Xeon).", "PBEsol+U single point, 5 runs (36 atoms, spin-polarised): from 9 s (12 k-points) to 56 s (48 k-points) on 16 vCPUs, summing to 2.6 min.", "PBEsol+U search for the lowest filling of the orbitals (36 atoms, 4 k-points, spin-polarised, light settings): 1.7 min on 4 vCPUs (Intel Xeon).", "PBEsol+U single point with band energies, 5 runs (36 atoms, 48 k-points, spin-polarised): from 58 s (bands at 45 k-points) to 3.0 min (bands at 79 k-points) on 16 vCPUs, summing to 8.8 min.", "PBEsol+U DFPT permittivity and Born charges with their ground state (36 atoms, 48 k-points, 144-point k-mesh for the density and further k-points of its own for the field's response, spin-polarised): 19 min on 32 vCPUs (Intel Xeon).", "PBEsol+U relaxation (36 atoms, 24 k-points, spin-polarised, 9 steps): 42 s on 16 vCPUs (AMD EPYC).", "PBEsol+U DFPT Γ-point phonons, permittivity and Born charges with their ground state (36 atoms, 48 k-points, further k-points of its own for the field's response, spin-polarised): 31 min on 16 vCPUs (Intel Xeon).", "PBEsol+U single point with Berry-phase polarisation, 9 runs (36 atoms, 144 k-points, spin-polarised): 58 s to 5.2 min each on 16 vCPUs, summing to 22 min.", "Together these used 481 vCPU-hours."]}}